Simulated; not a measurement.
{"series": "β-Hydride elimination from NEtMe in Ta(NEtMe)Z4, in the gas", "what_changes": "the ligand Z, which stays", "about": "These values are gathered from the members' own records, and the series may have further members that aren't given here. A pair of members is compared in the methods that have both. The methods disagree on it if two put it in opposite orders, each by more than any stated margin, and it's otherwise too close to tell if one is within that margin. Signs are counted likewise. A percentage is null where the mean size is within the margin. Agreement between methods doesn't show that they're right.", "quantities": [{"quantity": "the reaction's enthalpy at 298 K, in kJ/mol", "methods_and_checks": ["Single points, in Gaussian bases, on PBE0-D3(BJ) structures, with shared vibrational and spin–orbit terms. CCSD(T) is in a triple-zeta basis, with MP2's correction to quadruple zeta. A member may never have been made. The check that follows covers only the members that are marked as within it. On 16 measured enthalpies of reductive elimination (of H2, CH4, SiH4 or a halogen, mostly from groups 13 and 14), ωB97M-V is off by a mean of 11 kJ/mol (3.7%), and passes the marks that were set beforehand."], "members": [{"member": "TaF4(NEtMe) (Z = F)", "ωB97M-V": 194.4, "PBE0-D3(BJ)": 202.7, "r²SCAN-D4": 200.2, "ωB97M(2)": 202.6, "CCSD(T)": 201.7}, {"member": "TaCl4(NEtMe) (Z = Cl)", "ωB97M-V": 189.3, "PBE0-D3(BJ)": 197.5, "r²SCAN-D4": 192.1, "ωB97M(2)": 200.4, "CCSD(T)": 197.9}, {"member": "Ta(NEtMe)5 (Z = NEtMe, ethylmethylamido)", "ωB97M-V": 135.7, "PBE0-D3(BJ)": 137.4, "r²SCAN-D4": 137.6, "ωB97M(2)": 142.7}], "agreement": {"margin": 4.0, "all methods": {"on_each_member's_sign": {"agree": 3, "disagree": 0}, "on_each_pair's_order": {"agree": 2, "disagree": 0, "too_close_to_tell": 1}}, "PBE0-D3(BJ) against ωB97M-V": {"on_each_member's_sign": {"agree": 3, "disagree": 0}, "on_each_pair's_order": {"agree": 3, "disagree": 0}, "mean_difference": 6.07, "mean_absolute_difference_as_percent_of_the_mean_size": 3.5, "mean_absolute_difference_in_changes_between_members_as_percent_of_their_mean_size": 11.2}, "r²SCAN-D4 against ωB97M-V": {"on_each_member's_sign": {"agree": 3, "disagree": 0}, "on_each_pair's_order": {"agree": 3, "disagree": 0}, "mean_difference": 3.5, "mean_absolute_difference_as_percent_of_the_mean_size": 2.0, "mean_absolute_difference_in_changes_between_members_as_percent_of_their_mean_size": 6.6}, "ωB97M(2) against ωB97M-V": {"on_each_member's_sign": {"agree": 3, "disagree": 0}, "on_each_pair's_order": {"agree": 2, "disagree": 0, "too_close_to_tell": 1}, "mean_difference": 8.77, "mean_absolute_difference_as_percent_of_the_mean_size": 5.1, "mean_absolute_difference_in_changes_between_members_as_percent_of_their_mean_size": 7.0}, "CCSD(T) against ωB97M-V": {"on_each_member's_sign": {"agree": 2, "disagree": 0}, "on_each_pair's_order": {"agree": 0, "disagree": 0, "too_close_to_tell": 1}, "mean_difference": 7.95, "mean_absolute_difference_as_percent_of_the_mean_size": 4.1, "mean_absolute_difference_in_changes_between_members_as_percent_of_their_mean_size": 25.5}}}, {"quantity": "the saddle point's enthalpy over the separate reactants at 298 K, in kJ/mol", "methods_and_checks": ["Single points, in Gaussian bases, on PBE0-D3(BJ) structures, with shared vibrational and spin–orbit terms. CCSD(T) is in a triple-zeta basis, with MP2's correction to quadruple zeta. A member may never have been made. The check that follows covers only the members that are marked as within it. A check on 9 measured activation energies (of β-hydride elimination from alkyls of B, Al and Ga, and of the decay of SiH4, Si2H6 and GeH4) missed its marks, as only 5 gave a saddle in PBE0. With ωB97M-V added for such saddles, 9 of the same cases give one, and ωB97M-V is off by a mean of 10 kJ/mol (6.3%), and most on Si2H6, whose saddle lies under its products. Its changes between like molecules are 83% off, and too few are clear for a verdict."], "members": [{"member": "TaF4(NEtMe) (Z = F)", "note": "In enthalpy the saddle lies below the separate products, so parting those takes more than this barrier.", "ωB97M-V": 162.9, "PBE0-D3(BJ)": 169.3, "r²SCAN-D4": 159.7, "ωB97M(2)": 166.3, "CCSD(T)": 168.0}, {"member": "TaCl4(NEtMe) (Z = Cl)", "note": "In enthalpy the saddle lies below the separate products, so parting those takes more than this barrier.", "ωB97M-V": 152.9, "PBE0-D3(BJ)": 158.9, "r²SCAN-D4": 152.3, "ωB97M(2)": 157.1, "CCSD(T)": 158.5}, {"member": "Ta(NEtMe)5 (Z = NEtMe, ethylmethylamido)", "ωB97M-V": 152.1, "PBE0-D3(BJ)": 159.8, "r²SCAN-D4": 153.1, "ωB97M(2)": 155.1}], "agreement": {"margin": 4.0, "all methods": {"on_each_member's_sign": {"agree": 3, "disagree": 0}, "on_each_pair's_order": {"agree": 2, "disagree": 0, "too_close_to_tell": 1}}, "PBE0-D3(BJ) against ωB97M-V": {"on_each_member's_sign": {"agree": 3, "disagree": 0}, "on_each_pair's_order": {"agree": 2, "disagree": 0, "too_close_to_tell": 1}, "mean_difference": 6.7, "mean_absolute_difference_as_percent_of_the_mean_size": 4.3, "mean_absolute_difference_in_changes_between_members_as_percent_of_their_mean_size": 15.7}, "r²SCAN-D4 against ωB97M-V": {"on_each_member's_sign": {"agree": 3, "disagree": 0}, "on_each_pair's_order": {"agree": 2, "disagree": 0, "too_close_to_tell": 1}, "mean_difference": -0.933, "mean_absolute_difference_as_percent_of_the_mean_size": 1.0, "mean_absolute_difference_in_changes_between_members_as_percent_of_their_mean_size": 38.9}, "ωB97M(2) against ωB97M-V": {"on_each_member's_sign": {"agree": 3, "disagree": 0}, "on_each_pair's_order": {"agree": 2, "disagree": 0, "too_close_to_tell": 1}, "mean_difference": 3.53, "mean_absolute_difference_as_percent_of_the_mean_size": 2.3, "mean_absolute_difference_in_changes_between_members_as_percent_of_their_mean_size": 11.1}, "CCSD(T) against ωB97M-V": {"on_each_member's_sign": {"agree": 2, "disagree": 0}, "on_each_pair's_order": {"agree": 1, "disagree": 0}, "mean_difference": 5.35, "mean_absolute_difference_as_percent_of_the_mean_size": 3.4, "mean_absolute_difference_in_changes_between_members_as_percent_of_their_mean_size": 5.0}}}]}